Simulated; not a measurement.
{"material": "amorphous La₀.₈Hf₀.₂O₁.₆ on 4H-SiC", "family": "amorphous insulators on GaN and silicon carbide", "design": {"channel": "4H-SiC", "host": "La", "guest": "Hf", "share": 0.2, "nitrogen": 0}, "what": "one cell of amorphous La₀.₈Hf₀.₂O₁.₆", "formula": "Hf7La28O56", "method": "Quenched from the melt with the learned potential PET-MAD, which also gave the vibrations, and relaxed with its cell in r²SCAN (our DFT code). The gap with vibrations is from one snapshot, so its difference from the gap at rest is noisy. A gap is at Γ. It passes over one filled level for every 20 anions, and up to as many empty ones that are spread over fewer than ten atoms. The optical permittivity is from r²SCAN in VASP.", "check_against_measurements": {"summary": "Barriers for holes were compared with 18 photoemission values from three groups, mostly of simple oxides on GaN. A change of insulator within one group's values was 0.63 eV off, against 1.03 eV for predicting no change, but among the metal oxides alone it was hardly better than predicting no change. Barriers for electrons failed the same check (1.6 eV off, no better than no change), and oxynitrides, the interface's own dipole and the other properties are unchecked.", "properties": {"barrier for holes": {"bar": "missed, with an error in a change of 0.63 eV, where 0.5 was allowed and predicting no change gives 1.03", "least_change_taken_as_resolved": "0.65 eV"}}, "failed": {"barrier for electrons": "an error in a change of 1.63 eV, against a bar of 0.50 and 1.60 for predicting no change"}}, "known_limit": "Against 12 measured cases on GaN and SiC, ten of this method's conduction edges were within about 0.8 eV, as often high as low. MgO's was about 3 eV too low, and that of an oxide of Al and Ti 1.5 eV too high. So a change in the barrier for electrons between insulators was no better than predicting none.", "caveats": ["By our own rule, a cell is partly crystallised if its cations' strongest Bragg peak is over half a perfect crystal's. Glassy ones have 0.15 to 0.4 of it, and some lie between.", "The hybrid's gaps of these glasses can miss those of real films by about 2 eV either way. Silica's is 9.9 eV against a measured 8.9 (Afanas'ev and Stesmans, 2000), and MgO's barriers on GaN are 2.3 eV for holes and 0.1 for electrons, against a measured 1.2 and 2.8 (Supardan and colleagues, 2019)."], "quench_ps": 14.1, "partly_crystallised": true, "density_g_cm3": 6.679, "optical_permittivity_zz": 4.196, "gap_ev": {"r2scan": 3.951, "hse06": 4.953, "dielectric_dependent_pbe0": 5.594, "dielectric_dependent_pbe0_with_vibrations": 5.372}, "cations": {"Hf": {"anions_around": 5.571, "median_bond_angstrom": 2.085}, "La": {"anions_around": 6.5, "median_bond_angstrom": 2.463}}, "largest_force_left_ev_angstrom": 0.038, "structure_from_learned_potential": {"lattice_angstrom": [[11.434, 0.0, 0.0], [0.0, 11.434, 0.0], [0.0, 0.0, 11.434]], "sites_fractional": [["O", 0.8761, 0.8702, 0.7243], ["O", 0.9132, 0.894, 0.3029], ["O", 0.5177, 0.4608, 0.6517], ["La", 0.6894, 0.5936, 0.2628], ["O", 0.3901, 0.7235, 0.5959], ["La", 0.9564, 0.4392, 0.4161], ["La", 0.7771, 0.901, 0.4596], ["La", 0.9812, 0.7199, 0.1948], ["O", 0.4737, 0.9658, 0.8087], ["O", 0.3704, 0.7142, 0.3476], ["O", 0.4561, 0.9228, 0.4704], ["O", 0.0764, 0.107, 0.1945], ["O", 0.5071, 0.93, 0.1386], ["Hf", 0.5155, 0.3428, 0.785], ["La", 0.0029, 0.6894, 0.67], ["O", 0.08, 0.9579, 0.8511], ["O", 0.8572, 0.3646, 0.9214], ["O", 0.8516, 0.5562, 0.7359], ["O", 0.882, 0.6124, 0.3482], ["La", 0.4302, 0.0612, 0.9983], ["La", 0.3134, 0.5502, 0.657], ["O", 0.4524, 0.2504, 0.9249], ["O", 0.7867, 0.7108, 0.1127], ["La", 0.0028, 0.3428, 0.0705], ["O", 0.8686, 0.0895, 0.4834], ["O", 0.9734, 0.1446, 0.9731], ["O", 0.6352, 0.7858, 0.3291], ["La", 0.2525, 0.2432, 0.2111], ["O", 0.4011, 0.3945, 0.2566], ["O", 0.6527, 0.7648, 0.5796], ["Hf", 0.0509, 0.0003, 0.3282], ["O", 0.2686, 0.9835, 0.6544], ["O", 0.3648, 0.708, 0.9579], ["O", 0.815, 0.3487, 0.5477], ["O", 0.2587, 0.9311, 0.0149], ["La", 0.3378, 0.7982, 0.1553], ["La", 0.282, 0.8582, 0.816], ["O", 0.581, 0.5769, 0.4426], ["O", 0.5445, 0.5723, 0.093], ["O", 0.6868, 0.1911, 0.0946], ["La", 0.0282, 0.0398, 0.6487], ["La", 0.7647, 0.2145, 0.2872], ["O", 0.9755, 0.5452, 0.0672], ["O", 0.323, 0.4539, 0.4859], ["La", 0.2175, 0.2701, 0.5229], ["La", 0.5081, 0.372, 0.4369], ["La", 0.1623, 0.5863, 0.9647], ["O", 0.7007, 0.0171, 0.3023], ["O", 0.2061, 0.405, 0.0909], ["La", 0.2499, 0.8607, 0.4913], ["Hf", 0.9291, 0.8743, 0.8957], ["La", 0.2641, 0.5251, 0.2967], ["O", 0.6196, 0.6752, 0.8319], ["La", 0.5041, 0.055, 0.3234], ["La", 0.8121, 0.568, 0.9411], ["Hf", 0.1005, 0.0346, 0.0264], ["O", 0.3775, 0.1839, 0.4345], ["O", 0.6324, 0.2278, 0.7278], ["La", 0.4569, 0.0791, 0.6274], ["O", 0.9102, 0.3384, 0.2467], ["Hf", 0.4975, 0.5937, 0.9289], ["La", 0.9567, 0.3676, 0.7271], ["O", 0.8707, 0.1683, 0.721], ["La", 0.2431, 0.2894, 0.8596], ["Hf", 0.5113, 0.7441, 0.4562], ["La", 0.5383, 0.348, 0.1028], ["La", 0.6793, 0.5701, 0.6342], ["O", 0.2302, 0.1589, 0.0126], ["O", 0.1232, 0.0832, 0.462], ["O", 0.1831, 0.6653, 0.1575], ["La", 0.6562, 0.8732, 0.7616], ["O", 0.9675, 0.7083, 0.8895], ["La", 0.7788, 0.1744, 0.9126], ["O", 0.1154, 0.2294, 0.6966], ["O", 0.6672, 0.0162, 0.6134], ["O", 0.648, 0.3854, 0.2741], ["O", 0.0681, 0.5014, 0.5878], ["Hf", 0.7508, 0.1795, 0.5874], ["O", 0.4345, 0.1707, 0.1692], ["O", 0.6241, 0.1988, 0.456], ["O", 0.3731, 0.2681, 0.6913], ["O", 0.0978, 0.4252, 0.865], ["O", 0.608, 0.4421, 0.9009], ["O", 0.3756, 0.4805, 0.8537], ["O", 0.1421, 0.3648, 0.3495], ["La", 0.714, 0.8988, 0.142], ["O", 0.1813, 0.8962, 0.2924], ["O", 0.0527, 0.8485, 0.5401], ["O", 0.9911, 0.8966, 0.065], ["O", 0.1851, 0.6867, 0.7599], ["O", 0.7665, 0.9438, 0.9351]]}, "structure_after_r2scan": {"lattice_angstrom": [[11.522, 0.061, 0.292], [0.061, 11.522, -0.152], [0.292, -0.152, 11.312]], "sites_fractional": [["O", 0.891, 0.8664, 0.7317], ["O", 0.941, 0.8709, 0.3517], ["O", 0.554, 0.4722, 0.6505], ["La", 0.671, 0.5825, 0.2583], ["O", 0.4018, 0.7509, 0.6218], ["La", 0.9592, 0.4336, 0.3949], ["La", 0.7542, 0.9057, 0.4338], ["La", 0.9646, 0.7157, 0.2007], ["O", 0.4973, 0.9665, 0.8083], ["O", 0.3574, 0.7345, 0.3686], ["O", 0.4818, 0.9335, 0.4734], ["O", 0.0619, 0.1113, 0.1969], ["O", 0.4763, 0.9272, 0.1367], ["Hf", 0.5296, 0.3574, 0.7835], ["La", 0.0189, 0.6851, 0.6795], ["O", 0.0835, 0.9416, 0.8602], ["O", 0.8535, 0.3557, 0.9086], ["O", 0.8388, 0.5645, 0.7315], ["O", 0.8408, 0.5987, 0.3719], ["La", 0.4146, 0.0576, 0.9873], ["La", 0.3491, 0.5636, 0.6638], ["O", 0.4576, 0.2485, 0.9117], ["O", 0.7794, 0.696, 0.116], ["La", 0.9974, 0.3356, 0.0467], ["O", 0.8708, 0.0972, 0.4327], ["O", 0.9604, 0.1236, 0.9628], ["O", 0.6215, 0.7789, 0.3191], ["La", 0.2384, 0.2517, 0.1993], ["O", 0.3957, 0.3836, 0.2661], ["O", 0.6602, 0.757, 0.5675], ["Hf", 0.034, 0.0168, 0.3416], ["O", 0.2884, 0.0163, 0.6742], ["O", 0.3503, 0.7076, 0.9663], ["O", 0.8171, 0.3502, 0.5335], ["O", 0.2502, 0.934, 0.0149], ["La", 0.3078, 0.8065, 0.1621], ["La", 0.2809, 0.8501, 0.7968], ["O", 0.5511, 0.5767, 0.4349], ["O", 0.5042, 0.5766, 0.1212], ["O", 0.677, 0.1976, 0.0764], ["La", 0.0478, 0.0407, 0.6816], ["La", 0.7641, 0.2028, 0.262], ["O", 0.967, 0.5352, 0.0736], ["O", 0.3227, 0.4569, 0.4987], ["La", 0.2242, 0.2721, 0.5256], ["La", 0.5087, 0.3614, 0.4423], ["La", 0.1592, 0.583, 0.9718], ["O", 0.6982, 0.0015, 0.2601], ["O", 0.2107, 0.3986, 0.068], ["La", 0.264, 0.9072, 0.4862], ["Hf", 0.9279, 0.8691, 0.9062], ["La", 0.283, 0.5356, 0.3138], ["O", 0.6208, 0.7064, 0.9031], ["La", 0.5006, 0.0578, 0.3093], ["La", 0.8058, 0.5638, 0.9373], ["Hf", 0.0937, 0.0303, 0.0308], ["O", 0.38, 0.1733, 0.4425], ["O", 0.6441, 0.2364, 0.7164], ["La", 0.4787, 0.0876, 0.636], ["O", 0.9122, 0.3245, 0.2318], ["Hf", 0.4913, 0.6027, 0.9526], ["La", 0.9595, 0.3703, 0.7175], ["O", 0.8814, 0.1701, 0.6984], ["La", 0.2527, 0.3, 0.8558], ["Hf", 0.507, 0.75, 0.4624], ["La", 0.5283, 0.342, 0.0995], ["La", 0.7216, 0.5581, 0.5755], ["O", 0.2124, 0.1605, 0.9986], ["O", 0.1168, 0.0783, 0.4797], ["O", 0.1649, 0.6583, 0.1832], ["La", 0.6679, 0.859, 0.7557], ["O", 0.9646, 0.7032, 0.8967], ["La", 0.773, 0.1639, 0.896], ["O", 0.1243, 0.2352, 0.7022], ["O", 0.6932, 0.0165, 0.613], ["O", 0.6413, 0.3744, 0.272], ["O", 0.0431, 0.4995, 0.574], ["Hf", 0.7643, 0.1793, 0.5704], ["O", 0.4216, 0.1686, 0.1603], ["O", 0.6297, 0.1859, 0.4485], ["O", 0.393, 0.2918, 0.6814], ["O", 0.0938, 0.43, 0.8572], ["O", 0.6047, 0.4524, 0.9185], ["O", 0.3883, 0.4857, 0.8531], ["O", 0.1508, 0.3699, 0.3509], ["La", 0.6679, 0.8631, 0.1103], ["O", 0.1837, 0.9262, 0.2964], ["O", 0.1274, 0.8431, 0.6139], ["O", 0.9856, 0.8904, 0.0786], ["O", 0.1952, 0.6647, 0.7729], ["O", 0.7629, 0.9381, 0.9349]]}, "run_times": ["r²SCAN and HSE06 on the channel's crystal in our DFT code (8 atoms): 8 s on 16 vCPUs (Intel Xeon).", "melt, quench and vibrations of the glass with PET-MAD, 6 runs (91 atoms): 1,328 to 1,493 s each on 4 vCPUs (AMD EPYC).", "r²SCAN relaxation of the glass in our DFT code, 6 runs (91 atoms): 168 to 348 s each on 16 vCPUs (AMD EPYC, Intel Xeon).", "levels of the glass in our DFT code, once with HSE06 and twice with dielectric-dependent PBE0, 6 runs (91 atoms): 283 to 843 s each on 16 vCPUs (AMD EPYC, Intel Xeon).", "melt and quench of the insulator on the channel with PET-MAD, 10 runs (271 atoms): 712 to 1,707 s each on 16 vCPUs (AMD EPYC, Intel Xeon).", "r²SCAN relaxation of the stack in our DFT code, 10 runs (367 atoms): 239 to 702 s each on 16 vCPUs (AMD EPYC, Intel Xeon)."]}